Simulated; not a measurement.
{"formula": "Sc2(SeO3)3", "space_group": "P6_3/m", "property": "point defect", "of": {"defect": "Mg on Sc's site"}, "method": {"name": "HSE06 supercell at one k-point, with the atoms held where r²SCAN left them after a search in PBEsol, and corrected for its size", "program": "VASP 6.6.1, with our DFT code for the band gap and the permittivities, and pydefect 0.10.1 for the correction", "known_error": "Only two deep acceptors' levels were checked, which were 0.06 and 0.13 eV deeper than measured; it binds localised holes less deeply than our study in r²SCAN, by up to 2 eV in the widest gaps."}, "notes": ["Charges from +3 to −1 were calculated, in a supercell of 84 atoms whose images lie 11.2 Å apart. There, at one mean-value k-point, away from Γ, VASP relaxed 19 defect structures with PBEsol, and then, with r²SCAN, the best at each charge that the defect held. A relaxation stops, often at its first step in the second functional, once it is predicted to gain under 4 meV more in the first or 8 meV in the second, and that gain is counted. One that runs out of steps may have up to 50 meV left. The size correction (after Kumagai and Oba) uses a static permittivity of 7.5 to 9.1 by axis.", "Only the nearest neighbours are listed, so longer bonds may be left out.", "The remaining notes are on the crystal's structure and ground state.", "The gap in r²SCAN is typically 20 to 30% too narrow, by our tests."], "caution": "Some of these results are doubtful; see the notes after them.", "values": {"host_band_gap_eV": 5.71, "stable_charges": [0, -1], "further_charges_may_be_stable": true, "transition_levels": [{"charges": "0/-1", "above_valence_band_eV": 0.86, "below_conduction_band_eV": 4.85}]}, "structure": {"cell": {"a": 8.187, "c": 7.671}, "sites": [["Sc", "4f", "1/3", "2/3", 0.0449], ["Se", "6h", 0.3018, 0.0319, 0.25], ["O", "6h", 0.1275, 0.509, 0.25], ["O", "12i", 0.1678, 0.7489, 0.5783]], "relaxed_in": "r²SCAN", "starting_structure": "a measured one from the Crystallography Open Database"}, "ground_state": {"method": "r²SCAN", "program": "our DFT code", "energy_above_hull_meV_per_atom": 0, "magnetic_order": "none"}, "notes_on_the_results": {"notes": ["VASP then ran HSE06 on two of the defect's structures and on the perfect cell, with the atoms held. Those are the states that were stable in r²SCAN or might become so, and the hybrid hasn't tested any other charge. The valence-band top is the perfect cell's highest level, moved by r²SCAN's step from its k-point to the true top, and the gap of 5.7 eV is HSE06's by our DFT code.", "As the Fermi level rises through the gap, the defect's charge goes from 0 to −1. (0/−1) lies 0.86 eV above the valence-band top and 4.85 eV below the conduction-band bottom. No positive state was found to be stable in the gap (but no starting structure put a second hole into the first one's distortion).", "Counting from the valence-band top, the study from r²SCAN's energies, in the same gap, has (0/−1) at 1.56 eV. That study's energy at a charge of 0 isn't plain r²SCAN's, whose self-interaction tends to spread a carrier. The trapped hole's energy is taken from its orbital, as calculated in the same structure without that carrier.", "At a charge of −1, it has 6 O at 2.02 to 2.19 Å, where Sc had 6 O at 2.02 to 2.19 Å. At a charge of 0, with one unpaired electron and 88% of the atoms' spin on three O and one Se, it has 6 O at 1.99 to 2.17 Å, where Sc had 6 O at 2.02 to 2.19 Å.", "With self-interaction taken out, the study in r²SCAN traps a hole 1.56 eV from the valence-band top, at a charge of 0. Methods can differ by half an eV or more on such a carrier, even on one structure.", "HSE06 often makes so wide a gap too narrow, by a few tenths of an eV or, in the widest, by over 2 eV, so levels may lie further from one edge or both than is given, and one just inside the true gap may be missed."]}, "run_times": {"this_property": ["Our DFT code, r²SCAN single point (28 atoms, 3×3×3 k-mesh): 9 s on 4 vCPUs (Intel Xeon 6975P-C).", "Our DFT code, HSE06 single point with band energies (28 atoms, 3×3×3 k-mesh, bands at 1 k-point): 2.0 min on 16 vCPUs (Intel Xeon).", "Our DFT code, r²SCAN single point with band energies (28 atoms, 4×4×4 k-mesh, bands at 4 k-points): 30 s on 4 vCPUs (Intel Xeon).", "Our DFT code, r²SCAN DFPT Γ-point phonons, permittivity and Born charges with their ground state (28 atoms, 3×3×3 k-mesh, further k-points of its own for the field's response): 78 s on 16 vCPUs (AMD EPYC).", "pydefect, finite-size charge corrections, 30 runs: 2 to 4 s each on 4 vCPUs, summing to 71 s.", "Its runs, timed or not, include those on the perfect crystal, and the semilocal search for the defect's structures."]}}